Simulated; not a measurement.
{"formula": "La2Ag3AuAl4", "space_group": "P-4m2", "property": "electric field gradients and quadrupole couplings", "method": {"name": "r²SCAN", "program": "dft", "known_error": "These runs use's own PAW data, which differ from the ground state's."}, "notes": ["The gradients are for atoms at rest. Vzz is the tensor's principal value of largest size. A coupling is the size of eQVzz/h, for the isotope's tabulated quadrupole moment Q (Stone, IAEA, INDC(NDS)-0833, 2021). A site's number counts its element's sites in the structure's order.", "Spin–orbit coupling is left out, which can move the gradients at and beside Au. In our tests it moved some heavy elements' by next to nothing, and Bi's in Bi₂Se₃ by over half."], "caution": "Some of these results are doubtful; see the notes after them.", "structure": {"cell": {"a": 4.449, "c": 10.713}, "sites": [["La", "2g", 0, 0.5, 0.2491], ["Ag", "1a", 0, 0, 0], ["Ag", "2g", 0, 0.5, 0.6307], ["Au", "1b", 0.5, 0.5, 0], ["Al", "1c", 0.5, 0.5, 0.5], ["Al", "1d", 0, 0, 0.5], ["Al", "2g", 0, 0.5, 0.8715]], "relaxed_in": "r²SCAN", "starting_structure": "a calculated one from the Alexandria database"}, "values": {"sites": {"La": {"Vzz_1e21_V_per_m2": 4.68, "asymmetry": 0.01, "isotope": "139La", "quadrupole_coupling_size_MHz": 23.3, "highest_NQR_line_MHz": 5.0}, "Ag1": {"Vzz_1e21_V_per_m2": -3.4, "asymmetry": 0.0}, "Ag2": {"Vzz_1e21_V_per_m2": 1.75, "asymmetry": 0.15}, "Au": {"Vzz_1e21_V_per_m2": -10.9, "asymmetry": 0.0, "Vzz_axis": "along c", "isotope": "197Au", "quadrupole_coupling_size_MHz": 144, "highest_NQR_line_MHz": 72.2}, "Al1": {"Vzz_1e21_V_per_m2": -1.23, "asymmetry": 0.0, "isotope": "27Al", "quadrupole_coupling_size_MHz": 4.38, "highest_NQR_line_MHz": 1.31}, "Al2": {"Vzz_1e21_V_per_m2": -1.16, "asymmetry": 0.0, "isotope": "27Al", "quadrupole_coupling_size_MHz": 4.1, "highest_NQR_line_MHz": 1.23}, "Al3": {"Vzz_1e21_V_per_m2": -0.39, "asymmetry": 0.9, "isotope": "27Al", "quadrupole_coupling_size_MHz": 1.38, "highest_NQR_line_MHz": 0.371}}}, "ground_state": {"method": "r²SCAN", "program": "dft", "energy_above_hull_meV_per_atom": 44, "magnetic_order": "none"}, "notes_on_the_results": {"notes": ["By Löwdin's projections in the DFT code, Au's d orbitals hold 9.58 electrons, and dxy + dx²−y² − (dxz + dyz)/2 − dz² is +0.02, with z along the axis of Vzz. These counts move charge from anions to cations, so they compare only between sites with like neighbours, and to about 0.03 electron. A positive imbalance makes Vzz more positive, but uneven p orbitals, which aren't counted, often outweigh it.", "The gradient at Au is less sure than the known error says. Those of linear gold(I) were 11 to 38% too small, and those of square-planar gold(III) up to 1.9 mm/s off, most of all where the measured one is near zero.", "At La, Ag1, Ag2, Al1, Al2 and Al3, a coarser mesh of k-points may change the gradient by up to a quarter, or by 0.04 × 10²¹ V/m² where it is small.", "Where the asymmetry is near 1, Vzz's sign and axis say little."]}, "run_times": {"this_property": ["r²SCAN single point with electric field gradients (10 atoms, 1,960 k-points): 61 s on 4 vCPUs (Intel Xeon).", "r²SCAN single point with electric field gradients on a coarser k-mesh as a check (10 atoms, 864 k-points): 2.4 min on 4 vCPUs (Intel Xeon).", "r²SCAN single point (10 atoms, 432 k-points): 45 s on 4 vCPUs (AMD EPYC).", "Together these used 17 vCPU-minutes."]}}